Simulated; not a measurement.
{"formula": "Mg2SiO4", "space_group": "Pnma", "property": "the elastic constants, and the bulk, shear and Young's moduli, in a hybrid", "method": {"name": "small strains in a hybrid, starting from the crystal as relaxed in HSEsol", "program": "dft", "run_in": "HSEsol", "as_run": ["The DFT code strained the relaxed crystal in HSEsol. Its stresses are corrected for a coarse k-mesh by runs of r²SCAN."], "in_general": "The crystal is strained slightly along each independent direction, in the hybrid that relaxed it and its own magnetic order. Each cell's atoms are relaxed on a coarse k-mesh, and r²SCAN's change of stress on a fine one corrects for that, except in a magnetic or correlated insulator, or where a strain nearly closes r²SCAN's gap. The moduli are Hill's means at 0 K. The DFT code relaxes the crystal and each strained cell's atoms, and gives the stresses. Our own scripts combine them and fit the constants."}, "notes": ["The DFT code strained the relaxed crystal in HSEsol. Its stresses are corrected for a coarse k-mesh by runs of r²SCAN."], "structure": {"cell": {"a": 10.118, "b": 5.935, "c": 4.726}, "sites": [["Mg", "4a", 0, 0, 0], ["Mg", "4c", 0.2234, 0.25, 0.4916], ["Si", "4c", 0.4062, 0.25, 0.9266], ["O", "4c", 0.0536, 0.25, 0.7217], ["O", "4c", 0.4084, 0.25, 0.267], ["O", "8d", 0.1631, 0.5324, 0.2766]], "relaxed_in": "HSEsol", "starting_structure": "a measured one from the Crystallography Open Database"}, "values": {"bulk_modulus_in_GPa": 135, "shear_modulus_in_GPa": 85, "Young's_modulus_in_GPa": 210}, "notes_on_the_results": {"notes": ["Elastic constants in GPa (atoms relaxed under strains of about 1%, x along a and y in the plane of a and b): C₁₁ = 208, C₁₂ = 75.8, C₁₃ = 72.6, C₂₂ = 244, C₂₃ = 74.4, C₃₃ = 340, C₄₄ = 84.6, C₅₅ = 85.0, C₆₆ = 70.8.", "A polycrystal, by Hill's mean: bulk modulus 135 GPa, shear modulus 84.6 GPa, Young's modulus 210 GPa, Poisson's ratio 0.24.", "Held at the hybrid's lattice and not its own, and with its atoms relaxed, r²SCAN gives a bulk modulus of 143 GPa and a shear modulus of 87.8 GPa."]}, "run_times": {"this_calculation": ["r²SCAN relaxation in a fixed cell for the elastic constants, 7 runs (28 atoms, 90 k-points): from 11 s (4 steps) to 21 s (5 steps) on 16 vCPUs, summing to 1.8 min.", "HSEsol relaxation in a fixed cell for the elastic constants, 6 runs (28 atoms, 18 k-points): from 74 s (3 steps) to 3.1 min (4 steps) on 16 vCPUs, summing to 12 min.", "r²SCAN single point for the elastic constants, 6 runs (28 atoms, 18 k-points): 4 to 13 s each on 4 vCPUs, summing to 66 s.", "r²SCAN single point for the elastic constants, 6 runs (28 atoms, 90 k-points): 5 to 18 s each on 16 vCPUs, summing to 72 s.", "Together these used 4.2 vCPU-hours."]}}